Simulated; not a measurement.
{"formula": "LaIrSn5", "space_group": "P4/mmm", "property": "plasma frequency and Fermi velocity", "method": {"name": "r²SCAN", "program": "The DFT code and BoltzTraP2 26.3.1", "known_error": "In our tests on 28 metals, its plasma frequencies missed the measured ones by 13% in the median and were mostly too high, most of all in the magnets Fe and FeSn, at 1.7 and 2.6 times the measured."}, "notes": ["BoltzTraP2 interpolated the bands from 1920 irreducible k-points. The sums over the Fermi surface are at 300 K, without spin–orbit coupling. The plasma frequency is Drude's, unscreened. All electrons are taken to have one mean free path λ, which isn't calculated. Correlations that make electrons heavier are left out.", "The remaining notes are on the crystal's structure and ground state.", "r²SCAN puts grey tin, the reference for Sn, about 0.1 eV per atom too far below white tin, the metal (against the real difference in Mehl et al., arXiv:2010.07168). So a metal's formation energy can be about 0.1 eV too high for each Sn atom, as our fit to measured intermetallics also finds, with a wide scatter. That changes its energy above the hull only where elemental Sn is a competing phase."], "structure": {"cell": {"a": 4.709, "c": 7.843}, "sites": [["La", "1a", 0, 0, 0], ["Ir", "1b", 0, 0, 0.5], ["Sn", "1c", 0.5, 0.5, 0], ["Sn", "4i", 0, 0.5, 0.3074]], "relaxed_in": "r²SCAN", "starting_structure": "a calculated one from the Alexandria database"}, "values": {"plasma_frequency_eV": 3.94, "rms_fermi_velocity_1e5_m_per_s": 5.26, "resistivity_times_mean_free_path_1e-16_ohm_m2": 18.4, "lowest_plasma_frequency_eV": 3.79, "highest_plasma_frequency_eV": 4.01, "resistivity_times_mean_free_path_along_best_axis_1e-16_ohm_m2": 17.3, "resistivity_times_mean_free_path_along_worst_axis_1e-16_ohm_m2": 21.0}, "ground_state": {"method": "r²SCAN", "program": "dft", "energy_above_hull_meV_per_atom": 112, "magnetic_order": "none"}, "notes_on_the_results": {"notes": ["The plasma frequency is 4.01 eV in the ab plane and 3.79 along c, with a root mean square of 3.94. On their own k-mesh, these sums have 0.53 states per eV and atom at the Fermi level.", "The resistivity times λ is 17.3 × 10⁻¹⁶ Ω m² in the ab plane and 21.0 along c, with a harmonic mean of 18.4."]}, "run_times": {"this_property": ["r²SCAN single point with band energies, 2 runs (7 atoms, 294 k-points): 13 s (bands at 50 k-points) and 16 s (bands at 126 k-points) on 4 vCPUs (Intel Xeon).", "r²SCAN single point with band energies, 7 runs (7 atoms, 294 k-points): from 6 s (bands at 292 k-points) to 27 s (bands at 1,920 k-points) on 16 vCPUs (AMD EPYC), summing to 84 s.", "BoltzTraP2, band interpolation and Boltzmann transport, 5 runs (7 atoms): from 5 s (4 bands, 50 irreducible k-points) to 26 s (5 bands, 1,920 irreducible k-points) on 4 vCPUs (Intel Xeon), summing to 49 s.", "Together these used 28 vCPU-minutes."]}}